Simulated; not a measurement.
{"series": "Core levels after adsorption of BMe3 on α-Al₂O₃(0001)", "what_changes": "how the surface is ended", "about": "These values are gathered from the members' own records, and the series may have further members that aren't given here. A pair of members is compared in the methods that have both. The methods disagree on it if two put it in opposite orders, each by more than any stated margin, and it's otherwise too close to tell if one is within that margin. Signs are counted likewise. A percentage is null where the mean size is within the margin. Agreement between methods doesn't show that they're right.", "quantities": [{"quantity": "B 1s binding energy from the clean face's vacuum level, in eV", "methods_and_checks": ["Plane-wave PAW DFT in VASP 6.6.1, as the difference of total energies with and without a core hole, corrected on a surface for the hole's periodic images. Each functional takes the same structure, which r²SCAN+rVV10 in our DFT code relaxed, mostly from a learned potential's proposal. Each element's binding energies are tied to one measured line, so the functionals' agreement on their size shows little, and it's their changes between members that test them. The runs have a frozen core, and on our test molecules r²SCAN's 2p shifts of Al, Si, P and S were on average 6 to 7% larger than all-electron PySCF's, by up to 0.6 eV, and some metals' were off by as large a share or more. A small shift whose initial- and final-state parts nearly cancel can be off by a larger one. A member with unlike atoms of an element gives the sort that its note names. Unless the quantity names an element, that atom can be of another element from one member to the next, as the one that binds comes first. Outside metals each face has its own zero, its vacuum level, so a change of binding energy between faces includes that of their potentials, and spectra wouldn't show it as it stands. Members can differ in their site and coverage, and their own records have the known errors."], "members": [{"member": "bare α-Al₂O₃(0001)", "note": "1s of B in BMe3, bonded to 3 C, and to O of the surface; its sort is unchecked against measurements", "r²SCAN": 195.12, "HSE06": 194.98, "PBEsol": 195.32}, {"member": "hydroxylated α-Al₂O₃(0001), with 15.3 bridging OH per nm²", "note": "1s of B in BMe3, bonded to 3 C, and to O of the surface; its sort is unchecked against measurements", "r²SCAN": 193.49, "HSE06": 193.34, "PBEsol": 193.71}], "agreement": {"margin": 0.1, "all methods": {"on_each_member's_sign": {"agree": 2, "disagree": 0}, "on_each_pair's_order": {"agree": 1, "disagree": 0}}, "HSE06 against r²SCAN": {"on_each_member's_sign": {"agree": 2, "disagree": 0}, "on_each_pair's_order": {"agree": 1, "disagree": 0}, "mean_difference": -0.145, "mean_absolute_difference_as_percent_of_the_mean_size": 0.1, "mean_absolute_difference_in_changes_between_members_as_percent_of_their_mean_size": 0.6}, "PBEsol against r²SCAN": {"on_each_member's_sign": {"agree": 2, "disagree": 0}, "on_each_pair's_order": {"agree": 1, "disagree": 0}, "mean_difference": 0.21, "mean_absolute_difference_as_percent_of_the_mean_size": 0.1, "mean_absolute_difference_in_changes_between_members_as_percent_of_their_mean_size": 1.2}}}, {"quantity": "shift from free BMe3's B bonded to 3 C, in eV", "methods_and_checks": ["Plane-wave PAW DFT in VASP 6.6.1, as the difference of total energies with and without a core hole, corrected on a surface for the hole's periodic images. Each functional takes the same structure, which r²SCAN+rVV10 in our DFT code relaxed, mostly from a learned potential's proposal. Each element's binding energies are tied to one measured line, so the functionals' agreement on their size shows little, and it's their changes between members that test them. The runs have a frozen core, and on our test molecules r²SCAN's 2p shifts of Al, Si, P and S were on average 6 to 7% larger than all-electron PySCF's, by up to 0.6 eV, and some metals' were off by as large a share or more. A small shift whose initial- and final-state parts nearly cancel can be off by a larger one. A member with unlike atoms of an element gives the sort that its note names. Unless the quantity names an element, that atom can be of another element from one member to the next, as the one that binds comes first. Outside metals each face has its own zero, its vacuum level, so a change of binding energy between faces includes that of their potentials, and spectra wouldn't show it as it stands. Members can differ in their site and coverage, and their own records have the known errors."], "members": [{"member": "bare α-Al₂O₃(0001)", "note": "1s of B in BMe3, bonded to 3 C, and to O of the surface; counted from free BMe3's B bonded to 3 C; its sort is unchecked against measurements", "r²SCAN": -0.8, "HSE06": -0.87, "PBEsol": -0.84}, {"member": "hydroxylated α-Al₂O₃(0001), with 15.3 bridging OH per nm²", "note": "1s of B in BMe3, bonded to 3 C, and to O of the surface; counted from free BMe3's B bonded to 3 C; its sort is unchecked against measurements", "r²SCAN": -2.43, "HSE06": -2.51, "PBEsol": -2.45}], "agreement": {"margin": 0.1, "all methods": {"on_each_member's_sign": {"agree": 2, "disagree": 0}, "on_each_pair's_order": {"agree": 1, "disagree": 0}}, "HSE06 against r²SCAN": {"on_each_member's_sign": {"agree": 2, "disagree": 0}, "on_each_pair's_order": {"agree": 1, "disagree": 0}, "mean_difference": -0.075, "mean_absolute_difference_as_percent_of_the_mean_size": 4.6, "mean_absolute_difference_in_changes_between_members_as_percent_of_their_mean_size": 0.6}, "PBEsol against r²SCAN": {"on_each_member's_sign": {"agree": 2, "disagree": 0}, "on_each_pair's_order": {"agree": 1, "disagree": 0}, "mean_difference": -0.03, "mean_absolute_difference_as_percent_of_the_mean_size": 1.9, "mean_absolute_difference_in_changes_between_members_as_percent_of_their_mean_size": 1.2}}}, {"quantity": "C 1s binding energy from the clean face's vacuum level, in eV", "methods_and_checks": ["Plane-wave PAW DFT in VASP 6.6.1, as the difference of total energies with and without a core hole, corrected on a surface for the hole's periodic images. Each functional takes the same structure, which r²SCAN+rVV10 in our DFT code relaxed, mostly from a learned potential's proposal. Each element's binding energies are tied to one measured line, so the functionals' agreement on their size shows little, and it's their changes between members that test them. The runs have a frozen core, and on our test molecules r²SCAN's 2p shifts of Al, Si, P and S were on average 6 to 7% larger than all-electron PySCF's, by up to 0.6 eV, and some metals' were off by as large a share or more. A small shift whose initial- and final-state parts nearly cancel can be off by a larger one. A member with unlike atoms of an element gives the sort that its note names. Unless the quantity names an element, that atom can be of another element from one member to the next, as the one that binds comes first. Outside metals each face has its own zero, its vacuum level, so a change of binding energy between faces includes that of their potentials, and spectra wouldn't show it as it stands. Members can differ in their site and coverage, and their own records have the known errors."], "members": [{"member": "bare α-Al₂O₃(0001)", "note": "1s of C in BMe3, bonded to 3 H and B, and to Al of the surface; its sort is unchecked against measurements", "r²SCAN": 289.72, "HSE06": 289.73, "PBEsol": 289.78}, {"member": "hydroxylated α-Al₂O₃(0001), with 15.3 bridging OH per nm²", "note": "1s of C in BMe3, bonded to 3 H and B; its sort is unchecked against measurements", "r²SCAN": 287.91, "HSE06": 287.9, "PBEsol": 287.97}], "agreement": {"margin": 0.1, "all methods": {"on_each_member's_sign": {"agree": 2, "disagree": 0}, "on_each_pair's_order": {"agree": 1, "disagree": 0}}, "HSE06 against r²SCAN": {"on_each_member's_sign": {"agree": 2, "disagree": 0}, "on_each_pair's_order": {"agree": 1, "disagree": 0}, "mean_difference": 0.0, "mean_absolute_difference_as_percent_of_the_mean_size": 0.0, "mean_absolute_difference_in_changes_between_members_as_percent_of_their_mean_size": 1.1}, "PBEsol against r²SCAN": {"on_each_member's_sign": {"agree": 2, "disagree": 0}, "on_each_pair's_order": {"agree": 1, "disagree": 0}, "mean_difference": 0.06, "mean_absolute_difference_as_percent_of_the_mean_size": 0.0, "mean_absolute_difference_in_changes_between_members_as_percent_of_their_mean_size": 0.0}}}, {"quantity": "shift from free BMe3's C bonded to 3 H and B, in eV", "methods_and_checks": ["Plane-wave PAW DFT in VASP 6.6.1, as the difference of total energies with and without a core hole, corrected on a surface for the hole's periodic images. Each functional takes the same structure, which r²SCAN+rVV10 in our DFT code relaxed, mostly from a learned potential's proposal. Each element's binding energies are tied to one measured line, so the functionals' agreement on their size shows little, and it's their changes between members that test them. The runs have a frozen core, and on our test molecules r²SCAN's 2p shifts of Al, Si, P and S were on average 6 to 7% larger than all-electron PySCF's, by up to 0.6 eV, and some metals' were off by as large a share or more. A small shift whose initial- and final-state parts nearly cancel can be off by a larger one. A member with unlike atoms of an element gives the sort that its note names. Unless the quantity names an element, that atom can be of another element from one member to the next, as the one that binds comes first. Outside metals each face has its own zero, its vacuum level, so a change of binding energy between faces includes that of their potentials, and spectra wouldn't show it as it stands. Members can differ in their site and coverage, and their own records have the known errors."], "members": [{"member": "bare α-Al₂O₃(0001)", "note": "1s of C in BMe3, bonded to 3 H and B, and to Al of the surface; counted from free BMe3's C bonded to 3 H and B; its sort is unchecked against measurements", "r²SCAN": -0.17, "HSE06": -0.18, "PBEsol": -0.17}, {"member": "hydroxylated α-Al₂O₃(0001), with 15.3 bridging OH per nm²", "note": "1s of C in BMe3, bonded to 3 H and B; counted from free BMe3's C bonded to 3 H and B; its sort is unchecked against measurements", "r²SCAN": -1.98, "HSE06": -2.01, "PBEsol": -1.98}], "agreement": {"margin": 0.1, "all methods": {"on_each_member's_sign": {"agree": 2, "disagree": 0}, "on_each_pair's_order": {"agree": 1, "disagree": 0}}, "HSE06 against r²SCAN": {"on_each_member's_sign": {"agree": 2, "disagree": 0}, "on_each_pair's_order": {"agree": 1, "disagree": 0}, "mean_difference": -0.02, "mean_absolute_difference_as_percent_of_the_mean_size": 1.9, "mean_absolute_difference_in_changes_between_members_as_percent_of_their_mean_size": 1.1}, "PBEsol against r²SCAN": {"on_each_member's_sign": {"agree": 2, "disagree": 0}, "on_each_pair's_order": {"agree": 1, "disagree": 0}, "mean_difference": 0.0, "mean_absolute_difference_as_percent_of_the_mean_size": 0.0, "mean_absolute_difference_in_changes_between_members_as_percent_of_their_mean_size": 0.0}}}, {"quantity": "shift from the substrate's own line, of a surface atom that the species has changed, in eV", "methods_and_checks": ["Plane-wave PAW DFT in VASP 6.6.1, as the difference of total energies with and without a core hole, corrected on a surface for the hole's periodic images. Each functional takes the same structure, which r²SCAN+rVV10 in our DFT code relaxed, mostly from a learned potential's proposal. Each element's binding energies are tied to one measured line, so the functionals' agreement on their size shows little, and it's their changes between members that test them. The runs have a frozen core, and on our test molecules r²SCAN's 2p shifts of Al, Si, P and S were on average 6 to 7% larger than all-electron PySCF's, by up to 0.6 eV, and some metals' were off by as large a share or more. A small shift whose initial- and final-state parts nearly cancel can be off by a larger one. A member with unlike atoms of an element gives the sort that its note names. Unless the quantity names an element, that atom can be of another element from one member to the next, as the one that binds comes first. Outside metals each face has its own zero, its vacuum level, so a change of binding energy between faces includes that of their potentials, and spectra wouldn't show it as it stands. Members can differ in their site and coverage, and their own records have the known errors."], "members": [{"member": "bare α-Al₂O₃(0001)", "note": "1s of surface O bonded to 3 Al, and to B of the species; its sort is unchecked against measurements", "r²SCAN": 1.09, "HSE06": 1.12, "PBEsol": 1.09}, {"member": "hydroxylated α-Al₂O₃(0001), with 15.3 bridging OH per nm²", "note": "1s of surface O bonded to H and Al, and to B of the species; its sort is unchecked against measurements", "r²SCAN": 1.86, "HSE06": 1.88, "PBEsol": 1.78}], "agreement": {"margin": 0.1, "all methods": {"on_each_member's_sign": {"agree": 2, "disagree": 0}, "on_each_pair's_order": {"agree": 1, "disagree": 0}}, "HSE06 against r²SCAN": {"on_each_member's_sign": {"agree": 2, "disagree": 0}, "on_each_pair's_order": {"agree": 1, "disagree": 0}, "mean_difference": 0.025, "mean_absolute_difference_as_percent_of_the_mean_size": 1.7, "mean_absolute_difference_in_changes_between_members_as_percent_of_their_mean_size": 1.3}, "PBEsol against r²SCAN": {"on_each_member's_sign": {"agree": 2, "disagree": 0}, "on_each_pair's_order": {"agree": 1, "disagree": 0}, "mean_difference": -0.04, "mean_absolute_difference_as_percent_of_the_mean_size": 2.7, "mean_absolute_difference_in_changes_between_members_as_percent_of_their_mean_size": 10.4}}}]}